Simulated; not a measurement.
{"material": "P6₃/mmc Hf(0001) on Fm-3m Rh₂P(100)", "family": "joints between two conductors", "design": {"substrate": "Rh2P", "film": "Hf", "fit": 1}, "method": "One abrupt interface between two stoichiometric slabs in vacuum, at 0 K, with the film strained to the substrate. Each crystal was relaxed beforehand in r²SCAN+rVV10 in VASP. The learned potential PET-MAD ranked its faces and endings, and with D3 chose the arrangement, and but for a ferromagnet set the film's thinning and inner displacements and each slab's far face, which DFT holds as they are. r²SCAN+rVV10 in our DFT code (PAW, 480 eV, dipole correction) relaxed up to 6 Å on each side of the interface, and the same atoms of each slab alone, for up to three pairs of endings. The values are those of the pair with the highest work of separation less what its two cuts cost in the potential.", "check_against_measurements": {"summary": "The works were compared with published values for 30 pairs. The 6 pairs of solid elements, whose values rest on estimated surface energies, were 0.27 J/m² off (root mean square), but the 24 of a metal on a carbide, nitride or boride, mostly measured as liquid drops and then raised by 28% (the median by which the solid metals' calculated surface energies exceed their liquids' measured surface tensions), were 1.3 J/m² too high on average, and their differences hardly beat predicting none (1.15 against 1.26 J/m²). The work functions of 41 faces, nearly all of elements, were 0.31 eV off, and 0.11 eV too low on average. Works between other compounds, and the distance, are unchecked. About a fifth of the library was added after this comparison: most of its magnets, ordered alloys and semimetals, every crystal of over 24 atoms, and those with Pr, Nd or a noble gas.", "properties": {"work of separation": {"bar": "missed, with an error in a change of 1.18 J/m², against a bar of 0.45 and 1.44 for predicting no change", "least_change_taken_as_resolved": "1.45 J/m²"}, "contact potential": {"bar": "missed, with an error in a change of 0.41 eV, against a bar of 0.30 and 0.82 for predicting no change", "least_change_taken_as_resolved": "0.45 eV"}}}, "warnings": ["Nothing tests whether the two crystals would react, or whether this interface could be grown. Other faces, endings or oxygen contents can give very different values."], "substrate": {"formula": "Rh2P", "space_group": "Fm-3m", "lattice_lengths_A": [5.498, 5.498, 5.498], "face": "(100)", "cells_in_the_ending": 1, "outer_planes_before_relaxing": "Rh₂, P at 1.4 Å, Rh₂ at 2.7 Å", "bare_work_function_eV": 4.72}, "film": {"formula": "Hf", "space_group": "P6_3/mmc", "lattice_lengths_A": [3.183, 3.183, 5.022], "face": "(0001)", "cells_in_the_ending": 1, "outer_planes_before_relaxing": "Hf, Hf at 2.5 Å", "bare_work_function_eV": 4.55}, "fit": "5 cells of Hf(0001) on 3 of Rh₂P(100), with [1-100] along [001], in 45.3 Å² and 70 atoms; the film is strained by +3.6% and −0.3% in the plane and −0.7% along its normal", "values": {"work_of_separation_J_per_m2": 5.94, "shortest_distance_across_A": 2.55, "contact_potential_eV": -0.17}, "standard_errors": {}, "definitions": {"work_of_separation_J_per_m2": "The energy to part the interface into two relaxed slabs, with the film still strained.", "shortest_distance_across_A": "The shortest distance between an atom of the substrate and one of the film.", "contact_potential_eV": "The film's work function less the substrate's, on the bare faces that join."}, "search": ["the learned potential PET-MAD, with D3's dispersion, relaxed 32 placings of 2 pairs of endings, and has a work of separation of 6.15 J/m² for this one", "Rh₂P ends, before relaxing and in one cell of its face, in Rh₂, P at 1.4 Å, Rh₂ at 2.7 Å", "Hf ends, before relaxing and in one cell of its face, in Hf, Hf at 2.5 Å"], "other_endings": [], "bonding": "shortest distance across 2.55 Å (Hf–Rh, the film's atom first); contacts within 1.17 times their covalent radii and 0.7 Å of both atoms' shortest: Hf–Rh 35.3 per nm² at 2.55–3.16 Å", "structure": {"cell_A": [[3.888, 3.888, 0.0], [-7.775, 3.888, 0.0], [0.0, 0.0, 38.4]], "symbols": "P Rh Rh P Rh Rh P Rh Rh P Rh Rh P Rh Rh P Rh Rh P Rh Rh P Rh Rh P Rh Rh P Rh Rh P Rh Rh P Rh Rh P Rh Rh P Rh Rh P Rh Rh Hf Hf Hf Hf Hf Hf Hf Hf Hf Hf Hf Hf Hf Hf Hf Hf Hf Hf Hf Hf Hf Hf Hf Hf Hf", "substrate_atoms": 45, "positions_from_the_learned_potential_A": [[-1.94, 5.83, 7.1], [-3.89, 5.83, 8.3], [-5.83, 3.89, 8.3], [-3.89, 3.89, 9.69], [-1.94, 3.89, 11.05], [-3.89, 5.83, 11.05], [-1.94, 5.83, 12.41], [-3.89, 5.83, 13.79], [-1.94, 3.89, 13.79], [-3.89, 3.89, 15.16], [-1.94, 3.89, 16.51], [-3.88, 1.95, 16.51], [-1.94, 5.84, 17.91], [-3.84, 5.98, 19.35], [-1.92, 3.91, 19.26], [1.94, 1.94, 7.1], [0.0, 1.94, 8.3], [1.95, 3.89, 8.3], [-7.77, 3.89, 9.69], [-5.83, 3.89, 11.05], [-0.0, 1.94, 11.05], [-5.83, 5.83, 12.41], [-0.0, 1.94, 13.79], [-5.83, 3.89, 13.79], [-3.88, 7.77, 15.16], [-5.83, 3.88, 16.55], [-3.89, 5.83, 16.55], [-5.83, 5.83, 17.91], [0.02, 1.97, 19.26], [-5.69, 3.93, 19.35], [-1.94, 1.94, 7.1], [-3.89, 1.94, 8.3], [-1.94, 3.89, 8.3], [0.0, 3.89, 9.69], [1.94, 3.89, 11.05], [-0.0, 5.83, 11.05], [-1.94, 1.94, 12.41], [-0.0, 5.83, 13.79], [1.94, 3.89, 13.79], [0.0, 3.89, 15.15], [1.95, 3.89, 16.51], [0.01, 1.94, 16.51], [-1.93, 1.95, 17.89], [0.01, 5.8, 19.25], [1.91, 3.9, 19.24], [-5.45, 5.44, 31.3], [-3.67, 4.89, 28.91], [-5.44, 5.45, 26.36], [-3.68, 4.92, 23.9], [-5.52, 5.52, 21.39], [-0.01, 3.88, 31.3], [1.78, 3.34, 28.91], [0.0, 3.9, 26.36], [1.76, 3.36, 23.89], [0.0, 3.91, 21.14], [-0.79, 0.77, 31.3], [-6.78, 4.12, 28.91], [-0.77, 0.79, 26.36], [-6.76, 4.11, 23.9], [-0.65, 0.64, 21.34], [-2.34, 6.21, 31.3], [-0.56, 5.67, 28.91], [-2.33, 6.23, 26.36], [-0.53, 5.65, 23.89], [-2.27, 6.15, 21.4], [-3.12, 3.1, 31.3], [-1.33, 2.56, 28.91], [-3.11, 3.12, 26.36], [-1.31, 2.59, 23.83], [-3.27, 3.26, 21.34]], "relaxed_positions_A": [[-1.94, 5.83, 7.1], [-3.89, 5.83, 8.3], [-5.83, 3.89, 8.3], [-3.89, 3.89, 9.69], [-1.94, 3.89, 11.05], [-3.89, 5.83, 11.05], [-1.94, 5.83, 12.41], [-3.89, 5.83, 13.79], [-1.94, 3.89, 13.79], [-3.89, 3.89, 15.17], [-1.94, 3.89, 16.53], [-3.89, 1.95, 16.53], [-1.94, 5.83, 17.9], [-3.86, 5.92, 19.39], [-1.94, 3.91, 19.29], [1.94, 1.94, 7.1], [0.0, 1.94, 8.3], [1.95, 3.89, 8.3], [-7.77, 3.89, 9.69], [-5.83, 3.89, 11.05], [-0.0, 1.94, 11.05], [-5.83, 5.83, 12.41], [0.0, 1.94, 13.79], [-5.83, 3.89, 13.79], [-3.88, 7.77, 15.17], [-5.83, 3.88, 16.56], [-3.89, 5.83, 16.57], [-5.84, 5.83, 17.9], [0.01, 1.95, 19.3], [-5.75, 3.91, 19.38], [-1.94, 1.94, 7.1], [-3.89, 1.94, 8.3], [-1.94, 3.89, 8.3], [0.0, 3.89, 9.69], [1.94, 3.89, 11.05], [-0.0, 5.83, 11.05], [-1.94, 1.94, 12.41], [0.0, 5.83, 13.79], [1.94, 3.89, 13.79], [0.0, 3.89, 15.16], [1.95, 3.89, 16.53], [-0.0, 1.94, 16.54], [-1.94, 1.95, 17.9], [-0.0, 5.81, 19.28], [1.92, 3.88, 19.28], [-5.44, 5.46, 31.32], [-3.65, 4.92, 28.92], [-5.42, 5.48, 26.38], [-3.66, 4.92, 23.93], [-5.52, 5.49, 21.41], [0.01, 3.91, 31.32], [1.79, 3.36, 28.92], [0.02, 3.92, 26.38], [1.77, 3.37, 23.93], [-0.01, 3.89, 21.14], [-0.77, 0.8, 31.32], [-6.76, 4.14, 28.92], [-0.76, 0.81, 26.38], [-6.74, 4.12, 23.93], [-0.67, 0.65, 21.38], [-2.33, 6.24, 31.32], [-0.54, 5.7, 28.92], [-2.31, 6.26, 26.38], [-0.51, 5.66, 23.92], [-2.3, 6.16, 21.43], [-3.1, 3.13, 31.32], [-1.32, 2.59, 28.92], [-3.09, 3.15, 26.38], [-1.29, 2.62, 23.86], [-3.26, 3.25, 21.37]], "largest_force_eV_per_A": 0.02}, "run_times": ["structure search with the learned potential PET-MAD and D3 (70 atoms): 134 s on 16 vCPUs (AMD EPYC).", "r²SCAN+rVV10 relaxation of a slab in our DFT code, 3 runs (25 to 70 atoms): 40 to 252 s each on 16 vCPUs (AMD EPYC).", "r²SCAN+rVV10 single point of a slab in our DFT code, 3 runs (25 to 70 atoms): 27 to 191 s each on 16 vCPUs (AMD EPYC, Intel Xeon)."]}